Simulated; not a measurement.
{"formula": "Sr2Rh4ZnGa3", "space_group": "P-4m2", "property": "orbital make-up of the electronic states", "method": {"name": "r²SCAN, with Löwdin's projections of the states", "program": "our DFT code", "known_error": "In our tests on 61 crystals, our DFT code and VASP agreed within 0.05 eV on a centre and 1 point on a share nine times in ten, but another choice of orbitals often changes a share by 10 to 60% of itself, and typically moves a centre by 0.1 eV, or by 0.3 for an early metal's d and 0.7 for a metal's p."}, "notes": ["Our DFT code projects the states on free atoms' orbitals, made orthogonal by Löwdin's method, and our own script averages over energy, so counts and shares are approximate.", "A shell's centre is the mean energy of the middle 80% of its filled states, over all its element's atoms, and its marks are the means around their 10% and 90% points. Its count includes its share of the bonds, so a formally empty shell has one too.", "In our tests against measurement (in arXiv:1505.05245 and arXiv:2007.11150), r²SCAN put the d states of Zn and Cd 1.6 to 3.2 eV too high.", "Energies are from the Fermi level, and states are counted down to −12 eV, or −17 for Zn 3d, Ga 4s and Ga 4p. A shell may have gaps between its marks, so its centre is a mean and needn't be a level. Weight in a distant band can pull a mark far out, and the centre too.", "Densities of states are of both spins, and are converged to about 5%, except beside narrow peaks and in dips. Those at the Fermi level are averaged over about 0.1 eV, so beside a steep edge they take in its tail.", "The rest of the states lies in shells that aren't named, such as most elements' outer s, or in no orbital, as between the atoms. Most metals' empty p shells aren't projected on, so their neighbours' counts and shares take in part of that weight.", "The empty d shell of Sr is projected on for the shares, and not for the counts.", "The d shell of Sr is wide enough to take in part of the neighbours' states, so its weight at the Fermi level can be too high."], "structure": {"cell": {"a": 4.353, "c": 9.97}, "sites": [["Sr", "2g", 0, 0.5, 0.2429], ["Rh", "1a", 0, 0, 0], ["Rh", "1b", 0.5, 0.5, 0], ["Rh", "2g", 0, 0.5, 0.6238], ["Zn", "1c", 0.5, 0.5, 0.5], ["Ga", "1d", 0, 0, 0.5], ["Ga", "2g", 0, 0.5, 0.8786]], "relaxed_in": "r²SCAN", "starting_structure": "a calculated one from the Alexandria database"}, "values": {"filled_shells": {"Rh 4d": {"electrons_per_atom": 8.6, "centre_eV": -2.05, "lower_mark_eV": -3.7, "upper_mark_eV": -1.0}, "Zn 3d": {"electrons_per_atom": 10.0, "centre_eV": -7.04, "lower_mark_eV": -7.2, "upper_mark_eV": -6.7}, "Ga 4s": {"electrons_per_atom": 1.3, "centre_eV": -6.59, "lower_mark_eV": -7.8, "upper_mark_eV": -2.8}, "Ga 4p": {"electrons_per_atom": 2.2, "centre_eV": -2.68, "lower_mark_eV": -4.6, "upper_mark_eV": -0.6}}, "states_at_the_fermi_level_per_eV_per_atom": 0.37, "mean_states_per_eV_per_atom_in_ranges_from_the_fermi_level": {"−1.5 to 0 eV": 0.96, "−0.3 to 0 eV": 0.41, "0 to 0.3 eV": 0.29, "0 to 1.5 eV": 0.42}, "shares_at_the_fermi_level_percent": {"Rh 4d": 40, "Ga 4p": 33, "Sr 4d": 12, "Ga 4s": 5, "the rest": 11}, "states_at_the_fermi_level_per_eV_per_atom_of_its_element": {"Sr 4d": 0.22, "Rh 4d": 0.36, "Zn 3d": 0.01, "Ga 4s": 0.057, "Ga 4p": 0.4}}, "ground_state": {"method": "r²SCAN", "program": "our DFT code", "energy_above_hull_meV_per_atom": 20, "magnetic_order": "none"}, "notes_on_the_results": {"notes": ["Within 1.5 eV of the Fermi level the density of states, per eV and atom and averaged over about 0.1 eV, is highest (2.40) at −1.45 eV. It stays above half of that from −2.43 to −1.07 eV, which reaches beyond those 1.5 eV. Within 1.5 eV of the Fermi level it is lowest (0.28) at +0.20 eV."]}, "run_times": {"this_property": ["Our DFT code, r²SCAN single point with density of states, 2 runs (10 atoms, 256 k-points, 1,575-point k-mesh for the density of states): 37 to 40 s each on 16 vCPUs (AMD EPYC).", "Of these, the runs added for the analysis of the shells (methods run: r²SCAN) used 11 vCPU-minutes.", "Of these, the runs added for the analysis of the Fermi level (methods run: r²SCAN) used 9.9 vCPU-minutes.", "A calculation may also rest on runs that weren't added for it."]}}